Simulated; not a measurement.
{"step": "H in the O vacancy + H on a nearby anion → the vacancy + H₂, in a cell of charge +2", "site": "a vacancy of O", "place": "1.8 Å into the orthorhombic Hf₀.₅Zr₀.₅O₂ from interface 1, orthorhombic Hf₀.₅Zr₀.₅O₂(100) under amorphous SiO₂", "stack": "orthorhombic Hf₀.₅Zr₀.₅O₂(100) on amorphous SiO₂", "series": ["the reactions of one O vacancy (at O121, a vacancy of O) in a stack of orthorhombic Hf₀.₅Zr₀.₅O₂(100) on amorphous SiO₂, by the reagent", "the step H in the O vacancy + H on a nearby anion → the vacancy + H₂, in a cell of charge +2, at the O vacancy of orthorhombic Hf₀.₅Zr₀.₅O₂ in a stack of orthorhombic Hf₀.₅Zr₀.₅O₂(100) on amorphous SiO₂, by its depth at interface 1, orthorhombic Hf₀.₅Zr₀.₅O₂(100) under amorphous SiO₂"], "model": "The clean cell has 261 atoms and is 11.3 × 11.3 Å in the plane. It repeats 13 Å of orthorhombic Hf₀.₅Zr₀.₅O₂ and 13 Å of amorphous SiO₂, with no vacuum. The periodic stack has 13 Å of orthorhombic Hf₀.₅Zr₀.₅O₂(100), at its own lattice, and 13 Å of amorphous SiO₂, with two abrupt interfaces and no hydrogen. The crystal's longest axis is normal to the interfaces, so it is polarised along them, and not across them. The glass was melted and quenched between the crystal's faces, with springs to keep the crystal whole, on the learned potential NEP89, and then annealed on the learned potential PET-MAD, while a restraint kept the layers from polarising along the normal. This one was chosen from 8 that r²SCAN relaxed, by their energies, gaps, built-in fields and odd coordinations. It was made with Hf, of which Zr then replaced half, in an ordered pattern. r²SCAN aged it by keeping whichever of 252 local disturbances lowered it, and relaxed its atoms and its period. It is one model of many possible local structures.", "method": "Plane-wave PAW DFT in our DFT code, with waves that fade out about a cutoff of 510 eV and end at 561, the one k-point (¼, ¼, ¼) and 0.01 eV of Gaussian smearing. A model of springs sketched routes for this step, with its possible partners and the sides from which they meet. A learned potential followed those, and proposed 4 routes. The meta-GGA r²SCAN took a single point at each one's top, and relaxed the ends of each, with all atoms free in a fixed lattice. It ran a climbing-image nudged elastic band of five inner images on 3 of them, and the one with about the lowest top is given, with a preference for the named bonds and for low ends. The screened hybrid HSE06 then relaxed that route's ends and band again. The values in the double range-separated hybrid HISS are single points on HSE06's structures. A charge's periodic images are removed by this study's own solution of Komsa and Pasquarello's model for layered dielectrics. A band edge is the bulk's in the same functional, lined up by the potential in its layer. Every functional's start, top and end were solved with a search for lower electronic states. This is one step at one site of one model, and another mechanism can be lower. The energies have no vibrations, tunnelling or temperature.", "known_errors": "Against 10 measured activation energies of H₂'s reaction with dangling bonds and of the H's loss, with zero-point terms, HSE06 was 0.35 eV off on average (16% of their size). That missed our marks, but beat predicting no change between like cases. The others' mean misses were: HISS 0.36 eV (17%), r²SCAN 0.39 eV (18%). At the Si and Ge of a channel, its barriers counted from H₂ in the gas were on average 0.33 eV too low (21%), and its energies to free an H atom 0.48 eV too high (18%). Some of the measured barriers count from H₂ dissolved in the oxide, which could move that first error by 0.1 eV (6%) either way. Those are all in Si, SiGe, SiC or SiO₂, and no other material's, passivant's or step's energy was checked. In 162 cases drawn at random, a wider search from another seed found a top over 0.1 eV lower in r²SCAN for 11, by up to 1.05 eV (65% of its barrier). In 124 cases, VASP's r²SCAN barrier on the same structures differed by 0.01 eV on average (0.9%).", "notes": ["In HSE06 O243 has left its own site at the end, and lies 0.1 Å from the vacancy's. So the vacancy has moved, and the energies that use the end include that move.", "In HSE06 and r²SCAN an atom over 5 Å away moves by over 0.4 Å between the ends, so the energies may include a change in the stack itself.", "In r²SCAN another route's start, with the reactants placed otherwise, lies 1.06 eV under this one's, so the barrier from there is that much higher.", "The two paths differ in whether Hf49–O106 changes, so some of the functionals' spread may come from that."], "conventions": "The reaction energy is the end's less the start's. Each is this route's own local minimum, with the reactants or the products side by side, and their lowest form can lie well under it. Atoms keep their numbers in the clean stack, but for added ones and the site's own H, which follow those, and z runs across the layers. Each near atom is given in one periodic image, so a bond may cross the cell's edge. An IAO charge is an atom's charge in our DFT code's intrinsic atomic orbitals. This thin cell's gap is wider than the bulk's, so it can hold a carrier on atoms that it would leave in a thick layer.", "bonds_in_HSE06": {"broken": ["Hf37–H262", "Zr41–H262", "Zr42–O243", "Zr45–O225", "Hf46–H262", "O214–H263"], "formed": ["Zr31–O130", "Hf37–O243", "Zr41–O243", "Zr42–O199", "Hf48–O250", "H262–H263"]}, "barrier_eV": {"HSE06": 0.34, "HISS": 0.4, "r²SCAN": 0.25}, "reverse_barrier_eV": {"HSE06": 3.21, "HISS": 3.5, "r²SCAN": 3.21}, "reaction_energy_eV": {"HSE06": -2.87, "HISS": -3.1, "r²SCAN": -2.96}, "agreement_of_the_functionals": {"spread_of_the_barrier": "0.15 eV, or 44% of HSE06's barrier", "all_give_the_reaction_energy_one_sign": true}, "paths": {"HSE06": {"distance_along_it_angstrom": [0.0, 1.31, 3.94, 6.37, 9.36, 11.36, 13.32], "uncorrected_energy_eV": [0.0, 0.34, -0.2, -0.6, -2.75, -2.76, -2.9], "lengths_angstrom": {"Zr31–O130": [2.99, 2.86, 2.68, 2.94, 2.75, 2.72, 2.46], "Hf37–O243": [3.92, 3.91, 4.0, 2.94, 2.22, 2.23, 2.23], "Hf37–H262": [2.44, 2.88, 4.01, 4.82, 4.71, 5.64, 7.02], "Zr41–O243": [4.62, 4.6, 4.78, 3.72, 2.1, 2.1, 2.08], "Zr41–H262": [2.19, 2.24, 3.14, 3.67, 3.68, 5.1, 6.62], "Zr42–O199": [3.24, 3.21, 3.02, 3.3, 3.06, 3.06, 2.72], "Zr42–O243": [1.97, 1.98, 1.97, 2.14, 3.59, 3.59, 3.63], "Zr45–O225": [2.34, 2.39, 2.45, 2.68, 3.6, 3.62, 3.67], "Hf46–H262": [2.09, 2.12, 2.45, 3.1, 3.38, 4.25, 5.6], "Hf48–O250": [3.24, 3.28, 3.26, 3.21, 2.93, 2.95, 2.63], "O214–H263": [0.99, 1.25, 2.33, 3.31, 3.71, 5.08, 5.88], "H262–H263": [2.29, 1.0, 0.76, 0.74, 0.74, 0.74, 0.74]}}, "r²SCAN": {"distance_along_it_angstrom": [0.0, 1.28, 3.56, 6.05, 9.15, 11.33, 14.58], "uncorrected_energy_eV": [0.0, 0.26, -0.25, -0.38, -2.47, -2.79, -2.99], "lengths_angstrom": {"Zr31–O130": [2.98, 2.84, 2.46, 2.72, 3.02, 2.55, 2.4], "Hf37–O243": [3.94, 3.94, 3.95, 3.82, 2.24, 2.23, 2.23], "Hf37–H262": [2.45, 2.88, 3.42, 4.74, 4.86, 5.27, 7.01], "Zr41–O243": [4.64, 4.63, 4.59, 4.53, 2.19, 2.1, 2.09], "Zr41–H262": [2.2, 2.25, 2.97, 3.58, 3.84, 4.3, 6.61], "Zr42–O199": [3.23, 3.19, 2.77, 3.05, 3.28, 2.84, 2.57], "Zr42–O243": [1.98, 1.98, 2.0, 2.0, 3.51, 3.6, 3.63], "Zr45–O225": [2.34, 2.39, 2.49, 2.48, 3.36, 3.66, 3.7], "Hf46–H262": [2.08, 2.11, 2.19, 2.91, 2.96, 3.96, 5.59], "Hf48–O250": [3.22, 3.26, 3.23, 3.26, 2.92, 2.87, 2.55], "Hf49–O106": [2.89, 2.9, 2.82, 2.85, 2.8, 2.65, 2.59], "O214–H263": [0.99, 1.21, 2.43, 2.92, 3.04, 3.97, 5.88], "H262–H263": [2.31, 1.04, 0.81, 0.74, 0.74, 0.74, 0.74]}}}, "hydrogen's_vibrations_in_r²SCAN": {"moving_atoms_with_all_others_held": ["H262", "H263"], "harmonic_modes_per_cm": {"start": [728, 787, 895, 1075, 1370, 3170], "top": ["516i", 553, 1113, 1239, 1589, 1767], "end": [200, 259, 268, 324, 402, 4422]}, "zero_point_energy_to_add_eV": {"barrier": {"H": -0.109, "D": -0.077}, "reverse_barrier": {"H": 0.024, "D": 0.017}, "reaction_energy": {"H": -0.133, "D": -0.094}}}, "rates": {"about": "Estimates as (kT/h) exp(−barrier/kT), with any zero-point term above, and with no entropy or tunnelling. They are for atoms that already lie as at that end, so the supply of a reactant isn't in them. A barrier under 0.15 eV has none, nor has a path with no top between its ends, or an end that is held or that lies over a dip. The isotope ratio is from the harmonic partition functions of the modes above. An error of 0.1 eV is a factor of 18 at 125 °C, and of 6 at 400 °C.", "forward at 125 °C": {"log10_per_second": {"HSE06": 10.0, "HISS": 9.2}, "spread_in_decades": 0.8, "rate_over_that_with_D_for_every_moving_H": 2.8}, "forward at 400 °C": {"log10_per_second": {"HSE06": 11.4, "HISS": 11.0}, "spread_in_decades": 0.4, "rate_over_that_with_D_for_every_moving_H": 2.0}, "reverse at 125 °C": {"log10_per_second": {"HSE06": -28.0, "HISS": -31.7, "r²SCAN": -28.0}, "spread_in_decades": 3.7, "rate_over_that_with_D_for_every_moving_H": 1.9}, "reverse at 400 °C": {"log10_per_second": {"HSE06": -11.1, "HISS": -13.2, "r²SCAN": -11.1}, "spread_in_decades": 2.1, "rate_over_that_with_D_for_every_moving_H": 2.0}}, "electrons_in_HSE06": {"gap of orthorhombic Hf₀.₅Zr₀.₅O₂, eV": 5.57, "start": {"iao_charges": {"H262": -0.37, "H263": 0.39, "Hf46": 1.5, "Zr41": 1.55, "Hf37": 1.52, "O214": -0.74}, "localised orbitals over the valence edge of orthorhombic Hf₀.₅Zr₀.₅O₂": [{"eV": 5.29, "spin": "both", "filling": 0.0, "largest_shares": {"Zr41": 0.31, "Zr32": 0.06, "Zr35": 0.05}}]}, "top": {"iao_charges": {"H262": -0.24, "H263": 0.24, "Hf46": 1.5, "Zr41": 1.56, "Hf37": 1.53, "O214": -0.8}, "localised orbitals over the valence edge of orthorhombic Hf₀.₅Zr₀.₅O₂": [{"eV": 5.32, "spin": "both", "filling": 0.0, "largest_shares": {"Zr41": 0.26, "Zr32": 0.07, "Zr35": 0.04, "O120": 0.04}}]}, "end": {"iao_charges": {"H262": 0.0, "H263": 0.0, "Hf46": 1.57, "Zr41": 1.65, "Hf37": 1.56, "O214": -0.85}}}, "ends_in_HSE06": {"start": [{"atom": "H262", "bonds_angstrom": {"Hf46": 2.089, "Zr41": 2.191, "Hf37": 2.444}, "bond_angles_degrees": [98.7, 104.3, 156.9]}, {"atom": "H263", "bonds_angstrom": {"O214": 0.988}}, {"atom": "Hf46", "bonds_angstrom": {"O243": 1.918, "O117": 1.994, "O225": 2.064, "H262": 2.089, "O233": 2.152, "O98": 2.363, "O103": 2.531}}, {"atom": "Zr41", "bonds_angstrom": {"O120": 2.013, "O107": 2.027, "O190": 2.078, "O92": 2.082, "H262": 2.191, "O214": 2.264, "O241": 2.296}}, {"atom": "Hf37", "bonds_angstrom": {"O80": 2.015, "O83": 2.044, "O98": 2.085, "O107": 2.15, "O66": 2.195, "O118": 2.217, "H262": 2.444}}, {"atom": "O214", "bonds_angstrom": {"H263": 0.988, "Si169": 1.704, "Zr41": 2.264, "Hf50": 2.374}, "bond_angles_degrees": [81.5, 86.5, 100.6, 102.5, 114.0, 143.5]}], "end": [{"atom": "H262", "bonds_angstrom": {"H263": 0.742}}, {"atom": "H263", "bonds_angstrom": {"H262": 0.742}}, {"atom": "Hf46", "bonds_angstrom": {"O225": 1.985, "O243": 1.989, "O117": 2.006, "O233": 2.122, "O103": 2.191, "O98": 2.268}}, {"atom": "Zr41", "bonds_angstrom": {"O243": 2.083, "O120": 2.101, "O92": 2.108, "O214": 2.122, "O107": 2.153, "O190": 2.198, "O241": 2.367}}, {"atom": "Hf37", "bonds_angstrom": {"O83": 2.069, "O80": 2.094, "O107": 2.135, "O98": 2.192, "O66": 2.201, "O118": 2.215, "O243": 2.233}}, {"atom": "O214", "bonds_angstrom": {"Si169": 1.611, "Zr41": 2.122, "Hf50": 2.212}, "bond_angles_degrees": [100.1, 116.0, 143.4]}]}, "near_atoms_in_HSE06_angstrom": {"start": {"H263": [0.84, 0.6, -0.31], "H262": [-1.06, -0.63, -0.64], "O214": [0.61, 1.01, 0.56], "Zr41": [-1.38, 1.52, -0.38], "O233": [1.3, -1.39, 0.75], "Si169": [1.38, -0.07, 1.63], "O92": [-0.03, 1.39, -1.96], "Hf46": [-0.26, -2.51, -0.22], "O103": [1.58, -1.67, -1.74], "O119": [2.56, 0.69, -1.21], "Zr35": [1.18, -0.01, -2.98], "O254": [0.7, -0.18, 3.02], "O107": [-2.92, 0.76, -1.47], "O241": [-2.84, 0.99, 1.31], "O242": [2.93, 0.4, 1.43], "Hf50": [2.37, 2.48, -0.05], "O243": [-1.88, -2.94, 0.71], "O190": [-1.49, 2.96, 1.11], "O83": [-0.55, -1.08, -3.44], "Hf37": [-2.43, -0.97, -2.63], "O98": [-1.93, -2.85, -1.86], "O135": [1.86, 2.92, 1.87], "O120": [-1.92, 3.12, -1.49], "O225": [0.61, -3.88, 1.05], "Si165": [-2.48, 2.32, 2.28], "O117": [0.38, -3.9, -1.51], "Hf48": [-4.42, 0.16, 0.26], "O118": [-4.09, -1.41, -1.24], "Zr42": [-3.6, -3.21, -0.2], "O250": [4.48, -1.85, 1.09], "O210": [-0.83, -1.31, 4.73], "O66": [-2.71, 0.55, -4.19], "Zr31": [-1.13, -4.5, -3.0], "O80": [-3.8, -1.73, -3.9], "Zr45": [1.1, -5.61, -0.45], "O232": [-1.15, -4.63, 3.24], "O130": [-3.24, -5.18, -1.0], "O199": [-3.0, 5.49, 1.6], "O193": [-5.56, -2.24, 3.53]}, "top, those over 0.1 Å from the start": {"H263": [0.0, 0.0, 0.0], "H262": [-0.71, -0.52, -0.46], "O214": [0.51, 0.93, 0.65], "Zr41": [-1.32, 1.63, -0.37], "O233": [1.35, -1.42, 0.82], "Hf46": [-0.15, -2.54, -0.17], "O254": [0.8, -0.2, 3.08], "O107": [-2.79, 0.71, -1.44], "Hf50": [2.31, 2.36, -0.07], "O243": [-1.85, -2.82, 0.7], "O130": [-3.17, -5.11, -1.04]}, "end, those over 0.1 Å from the start": {"H263": [-2.77, -2.51, 3.8], "H262": [-3.26, -2.91, 4.2], "Zr41": [-1.24, 1.43, -0.37], "O233": [1.48, -1.43, 0.82], "Si169": [1.39, 0.02, 1.55], "O92": [0.01, 1.4, -2.07], "Hf46": [-0.07, -2.26, -0.36], "O119": [2.66, 0.6, -1.31], "O254": [0.79, -0.07, 2.98], "O241": [-2.88, 1.18, 1.32], "O242": [2.98, 0.54, 1.37], "Hf50": [2.32, 2.3, -0.09], "O243": [-1.19, -0.63, -0.63], "O190": [-1.42, 3.09, 1.06], "O83": [-0.53, -1.17, -3.37], "Hf37": [-2.38, -0.95, -2.49], "O98": [-1.85, -2.89, -1.62], "O135": [1.73, 3.08, 1.71], "O225": [-0.82, -3.2, 1.22], "Si165": [-2.42, 2.51, 2.23], "O117": [0.56, -3.96, -1.21], "O118": [-4.1, -1.53, -1.22], "Zr42": [-3.61, -3.32, -0.28], "O250": [4.9, -1.44, 0.89], "O210": [-0.86, -1.08, 4.67], "Zr31": [-1.24, -4.59, -2.92], "Zr45": [1.19, -5.79, -0.44], "O232": [-1.34, -4.77, 3.28], "O130": [-2.99, -5.11, -1.27], "O199": [-3.07, 5.84, 1.26], "O193": [-5.56, -2.03, 3.47]}}, "other_routes_in_r²SCAN": ["Its top lies 0.74 eV over the given one's.", "Its top lies 1.98 eV over the given one's."], "run_times": ["r²SCAN relaxation in our DFT code (261 atoms): 148 s on 16 vCPUs (AMD EPYC).", "r²SCAN single point with a search for lower states in our DFT code (261 atoms): 239 s on 16 vCPUs (AMD EPYC).", "sketches of the reaction's routes from a model of springs: 6 s on 2 vCPUs (AMD EPYC).", "searches for saddles and their ends with a learned potential, and not DFT (262 atoms): 165 s on one shared H100.", "r²SCAN single point in our DFT code, 4 runs (262 atoms): 120 to 303 s each on 16 vCPUs (AMD EPYC 9755, Intel Xeon).", "r²SCAN relaxation of a reaction's end in our DFT code, 8 runs (262 atoms): 187 to 795 s each on 16 vCPUs (AMD EPYC, Intel Xeon).", "r²SCAN elastic band in our DFT code, 3 runs (262 atoms): 2,738 to 17,859 s each on 16 vCPUs (AMD EPYC, Intel Xeon).", "r²SCAN single point with a search for lower states in our DFT code, 3 runs (262 atoms): 17 s each on one H100.", "HSE06 relaxation in our DFT code (261 atoms): 552 s on 16 vCPUs (AMD EPYC).", "HSE06 single point with a search for lower states in our DFT code (261 atoms): 51 s on one H200.", "HSE06 relaxation of a reaction's end in our DFT code, 2 runs (262 atoms): 20 to 27 s each on one H100.", "HSE06 elastic band in our DFT code (262 atoms): 227 s on one H100.", "HSE06 single point with a search for lower states in our DFT code (262 atoms): 54 s on one H100.", "HSE06 single point with a search for lower states in our DFT code, 2 runs (262 atoms): 1,168 to 5,184 s each on 32 vCPUs (AMD EPYC, Intel Xeon).", "HISS single point with a search for lower states in our DFT code, 3 runs (262 atoms): 1,116 to 2,452 s each on 32 vCPUs (AMD EPYC, Intel Xeon).", "HISS single point with a search for lower states in our DFT code (261 atoms): 76 s on one H100.", "r²SCAN displacements of hydrogen in our DFT code, 3 runs (262 atoms): 582 to 1,211 s each on 16 vCPUs (Intel Xeon, Intel Xeon 6975P-C)."]}